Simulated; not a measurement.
{"formula": "Sc6RhIn3", "space_group": "P2_1/m", "property": "relaxed structure and formation energy", "method": {"name": "r²SCAN", "program": "dft", "known_error": "On alloys and other crystals with few anions or none in our tests, it missed measured formation enthalpies by 0.05 eV per atom and volumes by 1.5% on average. Its competing phases and elements may have used any of our builds. Put on one zero, their energies agreed within 0.13 meV per atom in nine of ten, but about one magnetic run in fifty ended in another state."}, "notes": ["A learned potential took the relaxation's first steps, and DFT finished it. No distortion of lower symmetry was looked for, except any that an order of spins or orbitals brings, so the crystal may be unstable against one.", "The hull is built from a list of measured and predicted phases of these elements, in the same method. Most of those were relaxed by a learned potential and then loosely by DFT, which in a few left the potential's cell as it was.", "In our tests the cohesive energies of 22 transition metals missed by 0.4 eV per atom on average, and a compound carries its elements' errors in proportion.", "The states at the Fermi level are averaged over about 0.1 eV.", "A label such as Sc1 counts that element's sites, in the structure's order.", "The formation energy is relative to hcp Sc (ferromagnetic in r²SCAN, unlike the real metal; the moments lower that metal by about 40 meV per Sc atom), fcc Rh and tetragonal In.", "Our list of phases has no other structure of this formula, so none was compared.", "r²SCAN can give a metal moments that are too large, or that the real one lacks, and can choose the wrong order."], "caution": "Some of these results are doubtful; see the notes after them.", "values": {"formation_energy_eV_per_atom": -0.541, "energy_above_hull_meV_per_atom": 72, "cohesive_energy_eV_per_atom": 4.22, "band_gap_eV": 0.0, "states_at_fermi_level_per_eV_per_atom": 0.6, "unenhanced_sommerfeld_coefficient_mJ_per_K2_per_mol_of_atoms": 1.41, "density_g_per_cm3": 5.51, "volume_Å3_per_atom": 21.6, "magnetic_order": "antiferromagnetic", "kind_of_order_is_decided_in_this_method": false, "net_moment_μB_per_formula_unit": 0.0, "dimensions_of_bonding": 3, "is_polar": false, "nearest_neighbours_Å": {"Sc–Rh": 2.68, "Sc–In": 2.95, "Sc–Sc": 3.08}, "neighbours": {"Sc1": "7 In at 2.98 to 3.34 Å and 5 Sc at 3.14 to 3.67 Å", "Sc2": "3 Rh (1 at 2.75 and 2 at 2.92 Å), 4 In (1 at 2.98, 1 at 3.13 and 2 at 3.35 Å) and 6 Sc at 3.20 to 3.31 Å", "Sc3": "8 Sc at 3.08 to 3.31 Å and 4 In (1 at 3.12, 2 at 3.13 and 1 at 3.47 Å)", "Sc4": "1 Rh at 2.71 Å, 4 In (1 at 2.95, 2 at 3.02 and 1 at 3.26 Å) and 7 Sc at 3.08 to 3.45 Å [distorted anticuboctahedron]", "Sc5": "3 Rh (1 at 2.77 and 2 at 2.96 Å), 4 In (1 at 3.14, 2 at 3.22 and 1 at 3.47 Å) and 7 Sc at 3.20 to 3.67 Å", "Sc6": "1 Rh at 2.68 Å, 5 In (3 at 3.01, 1 at 3.10 and 1 at 3.12 Å) and 5 Sc (2 at 3.12, 2 at 3.27 and 1 at 3.45 Å)", "Rh": "8 Sc at 2.68 to 2.96 Å", "In1": "8 Sc at 2.95 to 3.22 Å and 3 In (2 at 3.25 and 1 at 3.43 Å)", "In2": "11 Sc at 3.02 to 3.47 Å and 1 In at 3.43 Å [anticuboctahedron]", "In3": "9 Sc at 3.01 to 3.47 Å and 4 In (2 at 3.25 and 2 at 3.55 Å)"}, "shortest_distances_of_other_pairs_Å": {"Rh–Rh": 3.38, "Rh–In": 3.71}, "lowest_mixture_of_other_formulas": [{"formula": "Sc2In", "space_group": "P6_3/mmc", "share_of_atoms": 0.654, "formation_energy_eV_per_atom": -0.477, "structure_is_from": "the Materials Project"}, {"formula": "Sc11Rh4In9", "space_group": "Cmmm", "share_of_atoms": 0.218, "formation_energy_eV_per_atom": -0.753, "structure_is_from": "Alexandria"}, {"formula": "ScRh", "space_group": "Pm-3m", "share_of_atoms": 0.127, "formation_energy_eV_per_atom": -1.075, "structure_is_from": "the Materials Project"}], "energy_above_that_mixture_meV_per_atom": 72}, "structure": {"cell": {"a": 8.654, "b": 4.928, "c": 10.563, "beta": 106.46}, "sites": [["Sc", "2e", 0.0503, 0.25, 0.4176], ["Sc", "2e", 0.2803, 0.25, 0.0045], ["Sc", "2e", 0.3683, 0.25, 0.3311], ["Sc", "2e", 0.4115, 0.25, 0.6401], ["Sc", "2e", 0.6482, 0.25, 0.1791], ["Sc", "2e", 0.8095, 0.25, 0.8253], ["Rh", "2e", 0.5421, 0.25, 0.9053], ["In", "2e", 0.1089, 0.25, 0.7167], ["In", "2e", 0.719, 0.25, 0.5193], ["In", "2e", 0.9822, 0.25, 0.1163]], "relaxed_in": "r²SCAN", "before_relaxation": {"source": "a calculated one from the Alexandria database", "space_group": "P2_1/m", "cell": {"a": 8.676, "b": 4.935, "c": 10.609, "beta": 106.52}, "sites": [["Sc", "2e", 0.0508, 0.25, 0.4186], ["Sc", "2e", 0.2805, 0.25, 0.0054], ["Sc", "2e", 0.3662, 0.25, 0.3298], ["Sc", "2e", 0.4119, 0.25, 0.6395], ["Sc", "2e", 0.6487, 0.25, 0.1806], ["Sc", "2e", 0.8089, 0.25, 0.8279], ["Rh", "2e", 0.5412, 0.25, 0.9055], ["In", "2e", 0.1088, 0.25, 0.7168], ["In", "2e", 0.7188, 0.25, 0.5197], ["In", "2e", 0.9827, 0.25, 0.1178]]}}, "notes_on_the_results": {"notes": ["The magnetic order is undecided, since the lowest states are too close to rank with confidence."]}, "run_times": {"relaxation_and_ground_state": ["The learned potential PET-MAD, first guess at the structure, which DFT may not use (20 atoms): 24 s on 4 vCPUs (Intel Xeon).", "r²SCAN single point (20 atoms, 24 k-points, spin-polarised): 49 s on 4 vCPUs (Intel Xeon).", "r²SCAN single point, 34 runs: from 10 s (20 atoms, 72 k-points, light settings) to 2.5 min (40 atoms, 48 k-points, spin-polarised, light settings) on 16 vCPUs (Intel Xeon), summing to 45 min.", "r²SCAN relaxation (20 atoms, 96 k-points, spin-polarised, 7 steps): 2.1 min on 16 vCPUs (Intel Xeon).", "r²SCAN single point, 11 runs (spin-polarised, light settings): from 2.0 min (40 atoms, 40 k-points) to 12 min (20 atoms, 72 k-points) on 16 vCPUs (Intel Xeon), summing to 77 min.", "r²SCAN single point with band energies (40 atoms, 100 k-points, bands at 111 k-points, spin-polarised): 4.0 min on 16 vCPUs (Intel Xeon).", "Together these used 34 vCPU-hours."]}}